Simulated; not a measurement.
{"formula": "KSr2GaO4", "space_group": "Cmcm", "property": "relaxed structure and formation energy", "method": {"name": "r²SCAN", "program": "dft", "known_error": "On oxides and halides in our tests, it missed measured formation enthalpies by 0.07 eV per atom and volumes by 1% on average. Its competing phases and elements may have used any of our builds. Put on one zero, their energies agreed within 0.13 meV per atom in nine of ten, but about one magnetic run in fifty ended in another state."}, "notes": ["A learned potential took the relaxation's first steps, and DFT finished it. No distortion of lower symmetry was looked for, except any that an order of spins or orbitals brings, so the crystal may be unstable against one.", "The hull is built from a list of measured and predicted phases of these elements, in the same method. Most of those were relaxed by a learned potential and then loosely by DFT, which in a few left the potential's cell as it was.", "A label such as O1 counts that element's sites, in the structure's order.", "The formation energy is relative to bcc K, fcc Sr (ferromagnetic in r²SCAN, unlike the real metal; the moments lower that metal by about 8 meV per Sr atom), α-Ga and O₂ molecules.", "Our list of phases has no other structure of this formula, so none was compared.", "The gap in r²SCAN is typically 20 to 30% too narrow, by our tests."], "values": {"formation_energy_eV_per_atom": -2.448, "energy_above_hull_meV_per_atom": 63, "cohesive_energy_eV_per_atom": 4.78, "band_gap_eV": 2.84, "gap_is_direct": false, "least_direct_gap_eV": 2.92, "density_g_per_cm3": 4.27, "volume_Å3_per_atom": 16.94, "magnetic_order": "none", "dimensions_of_bonding": 3, "is_polar": false, "nearest_neighbours_Å": {"Ga–O": 1.81, "Sr–O": 2.43, "K–O": 3.03}, "neighbours": {"K": "8 O (2 at 3.03, 4 at 3.04 and 2 at 3.29 Å) [1 more O at 3.85 Å]", "Sr": "6 O at 2.43 to 2.66 Å [SrO₆ octahedron, angles 70 to 105°]", "Ga": "4 O (2 at 1.81 and 2 at 1.99 Å) [GaO₄ tetrahedron, angles 104 to 121°]", "O1": "4 Sr at 2.43 Å and 2 K at 3.29 Å", "O2": "2 Ga at 1.99 Å (121° apart), 2 Sr at 2.66 Å and 2 K at 3.03 Å", "O3": "1 Ga at 1.81 Å, 3 Sr (1 at 2.44 and 2 at 2.59 Å) and 2 K at 3.04 Å"}, "shortest_distances_of_other_pairs_Å": {"Sr–Ga": 3.23, "K–Ga": 3.36, "Sr–Sr": 3.4, "K–K": 3.47, "Ga–Ga": 3.47, "K–Sr": 3.96}, "lowest_mixture_of_other_formulas": [{"formula": "SrO", "space_group": "Fm-3m", "share_of_atoms": 0.5, "formation_energy_eV_per_atom": -2.976, "structure_is_from": "the Materials Project"}, {"formula": "KGaO2", "space_group": "Pbca", "share_of_atoms": 0.5, "formation_energy_eV_per_atom": -2.046, "structure_is_from": "the Materials Project"}], "energy_above_that_mixture_meV_per_atom": 63}, "structure": {"cell": {"a": 3.469, "b": 12.678, "c": 12.322}, "sites": [["K", "4c", 0, 0.0907, 0.25], ["Sr", "8f", 0, 0.3704, 0.0357], ["Ga", "4c", 0, 0.8174, 0.25], ["O", "4a", 0, 0, 0], ["O", "4c", 0, 0.3947, 0.25], ["O", "8f", 0, 0.2552, 0.6233]], "relaxed_in": "r²SCAN", "before_relaxation": {"source": "a calculated one from the Alexandria database", "space_group": "Cmcm", "cell": {"a": 3.512, "b": 12.835, "c": 12.443}, "sites": [["K", "4c", 0, 0.0875, 0.25], ["Sr", "8f", 0, 0.3708, 0.0362], ["Ga", "4c", 0, 0.8151, 0.25], ["O", "4a", 0, 0, 0], ["O", "4c", 0, 0.3943, 0.25], ["O", "8f", 0, 0.2555, 0.6222]]}}, "notes_on_the_results": {"notes": ["Through its 6 O, Sr shares edges with 5 Sr and 2 Ga, and corners with 3 Sr (Sr–O–Sr 167 to 180°) and 1 Ga. Through its 4 O, Ga shares edges with 4 Sr, and corners with 2 Sr and 2 Ga (Ga–O–Ga 121°). That count leaves out K.", "No moments survive from a start with parallel spins.", "The band gap is indirect, from the zone-boundary point k = (0, 1, 0) to Γ. The least direct gap lies at Γ. Here k is in the reciprocal axes of the conventional cell."]}, "run_times": {"relaxation_and_ground_state": ["The learned potential PET-MAD, first guess at the structure, which DFT may not use (16 atoms): 9 s on 4 vCPUs (AMD EPYC).", "r²SCAN single point, 2 runs (16 atoms): 27 s (48 k-points, spin-polarised) and 34 s (225 k-points) on 4 vCPUs (Intel Xeon).", "r²SCAN relaxation (16 atoms, 48 k-points, 5 steps): 29 s on 4 vCPUs (Intel Xeon).", "r²SCAN single point with band energies (16 atoms, 48 k-points, bands at 51 k-points): 6 s on 16 vCPUs (Intel Xeon).", "r²SCAN single point with band energies, 2 runs (16 atoms, 48 k-points): 17 s (bands at 7 k-points) and 19 s (bands at 13 k-points) on 4 vCPUs (Intel Xeon).", "Together these used 11 vCPU-minutes."]}}